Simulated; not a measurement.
{"formula": "SrMg4Ga4", "space_group": "P4_2/nmc", "property": "Bader charges", "method": {"name": "r²SCAN, with Bader's analysis of the density", "program": "our DFT code", "known_error": "In our tests on over 100 crystals, our DFT code's and VASP's mean charges of an element differed by 0.01 e in the median, and by about 0.3 e at most, in perchlorates, where our DFT code's match a calculation with all the electrons."}, "notes": ["A Bader charge is not an oxidation state: in a salt it's usually smaller, and in an alloy it also counts how the atoms share the space.", "Our own script averages the atoms' charges, and gives any maximum of the density on a bond between two like atoms of a non-metal or metalloid to those atoms.", "Electrons between the atoms, as in an electride, count as an atom's unless the density has a maximum there."], "values": {"mean_charges_e": {"Sr": 1.4, "Mg": 1.47, "Ga": -1.82}, "mean_basin_volumes_Å3": {"Sr": 22.8, "Mg": 7.7, "Ga": 37.7}}, "structure": {"origin_choice": 2, "cell": {"a": 6.702, "c": 9.108}, "sites": [["Sr", "2a", 0.75, 0.25, 0.75], ["Mg", "8g", 0.25, -0.002, 0.6287], ["Ga", "8g", 0.25, 0.0647, 0.9274]], "relaxed_in": "r²SCAN", "starting_structure": "a calculated one from the Alexandria database"}, "ground_state": {"method": "r²SCAN", "program": "our DFT code", "energy_above_hull_meV_per_atom": 79, "magnetic_order": "none"}, "run_times": {"this_property": ["Our DFT code, r²SCAN single point with Bader charges (18 atoms, 216 k-points): 21 s on 16 vCPUs (Intel Xeon)."]}}